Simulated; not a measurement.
{"formula": "TiMo(PO4)3", "space_group": "R3c", "property": "lattice thermal conductivity", "of": {"temperature_K": 300}, "method": {"name": "harmonic phonons by finite displacements in r²SCAN+U", "program": "Our DFT code for the forces and phonopy 4.13 for the interpolation, with our own scripts for the force constants and sums", "known_error": "In our tests of r²SCAN, 11 of 136 crystals with a measured structure had an imaginary mode, and in 7 crystals whose lowest mode was at 20i to 73i cm⁻¹, VASP's lay within 9 cm⁻¹ of it."}, "notes": ["The remaining notes are on the crystal's structure and ground state.", "The gap in r²SCAN+U may be too narrow, but a U on Mo or W can also open a gap in a crystal that is really a metal.", "r²SCAN+U can choose the wrong magnetic order, or give one to a crystal that really has none.", "A U can give moments to a compound with one d electron that really has none, as it does the metal SrVO₃, and VO₂, whose ions really pair."], "caution": "Some of these results are doubtful; see the notes after them.", "values": {"conductivity_W_per_m_K": null}, "structure": {"cell": {"a": 8.633, "c": 21.44}, "sites": [["Ti", "6a", 0, 0, -0.0004], ["Mo", "6a", 0, 0, 0.2201], ["P", "18b", 0.0029, 0.2859, 0.1096], ["O", "18b", 0.0205, 0.1927, 0.0527], ["O", "18b", 0.0283, 0.1961, 0.772], ["O", "18b", 0.1573, 0.468, 0.8361], ["O", "18b", 0.1657, 0.4708, 0.1157]], "relaxed_in": "r²SCAN+U (U = 1.4 eV on Ti and 2.7 eV on Mo)", "starting_structure": "a calculated one from the Materials Project"}, "ground_state": {"method": "r²SCAN+U", "program": "our DFT code", "energy_above_hull_meV_per_atom": 19, "magnetic_order": "antiferromagnetic", "kind_of_order_is_decided_in_this_method": false}, "notes_on_the_results": {"notes": ["No conductivity was calculated, since the Boltzmann equation needs every phonon to be real.", "There are imaginary modes at 4 of the 4 wavevectors that were calculated. The lowest calculated mode is 323i cm⁻¹ at Γ. It has 98% of its kinetic energy on O. O moves furthest. So the crystal, as calculated, would distort at 0 K.", "The remaining notes are on the crystal's structure and ground state.", "The magnetic order is undecided, since the lowest states are too close to rank with confidence.", "The gap depends on the order: in r²SCAN+U and on the same k-points, another state, with a net moment of 1.0 μB per formula unit, has a gap that is 0.32 eV narrower."]}, "run_times": {"this_property": ["Our DFT code, r²SCAN+U single point, 154 runs (spin-polarised): from 63 s (34 atoms, 4×4×4 k-mesh) to 8.0 min (68 atoms, 32 k-points) on 16 vCPUs (Intel Xeon), summing to 8.4 h.", "Our DFT code, PBEsol+U single point, 2 runs (34 atoms, 3×3×3 k-mesh, spin-polarised): 20 to 33 s each on 4 vCPUs (Intel Xeon).", "Our DFT code, PBEsol+U single point (34 atoms, 108 k-points, spin-polarised): 41 s on 16 vCPUs (Intel Xeon).", "Our DFT code, PBEsol+U search for the lowest filling of the orbitals (34 atoms, 9 k-points, spin-polarised, light settings): 2.2 min on 4 vCPUs (Intel Xeon).", "Our DFT code, PBEsol+U relaxation (34 atoms, 3×3×3 k-mesh, spin-polarised, 7 steps): 44 s on 16 vCPUs (Intel Xeon).", "Our DFT code, PBEsol+U single point with band energies, 2 runs (34 atoms, 108 k-points, spin-polarised): 45 s (bands at 3 k-points) and 1.8 min (bands at 43 k-points) on 16 vCPUs (Intel Xeon).", "Our DFT code, PBEsol+U DFPT permittivity and Born charges with their ground state (34 atoms, 4×4×4 k-mesh, further k-points of its own for the field's response, spin-polarised): 6.5 min on 16 vCPUs (Intel Xeon).", "phonopy, phonon spectrum and thermal properties from given force constants (34 atoms): 28 s on 4 vCPUs (Intel Xeon).", "phonopy, phonon density of states from given force constants (34 atoms): 9 s on 4 vCPUs (Intel Xeon).", "Together these used 137 vCPU-hours."]}}